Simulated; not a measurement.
{"formula": "Cr9CoB6", "space_group": "I4/m", "property": "altermagnetism and spin splitting", "method": {"name": "r²SCAN", "program": "dft", "known_error": "Its classing of a given order agreed with a second analysis for all 137 antiferromagnets in our tests, so it is as sure as the calculated order and structure."}, "notes": ["The remaining notes are on the crystal's structure and ground state.", "r²SCAN puts the magnetic metals Cr, Fe and Co too low in energy beside many of their compounds, so one that has been made can seem unstable, most of all where that element is among its competing phases.", "r²SCAN can give a metal moments that are too large, or that the real one lacks, and can choose the wrong order."], "values": {"is_altermagnet": false, "largest_spin_moment_within_a_sphere_μB": 1.56}, "structure": {"cell": {"a": 5.395, "c": 10.052}, "sites": [["Cr", "2a", 0, 0, 0], ["Cr", "16i", 0.1708, 0.3254, 0.1469], ["Co", "2b", 0, 0, 0.5], ["B", "4e", 0, 0, 0.2471], ["B", "8h", 0.1205, 0.6151, 0]], "relaxed_in": "r²SCAN", "starting_structure": "a calculated one, made by putting other elements into a structure from the Materials Project or the Crystallography Open Database and relaxing it with the learned potential PET-OMat"}, "ground_state": {"method": "r²SCAN", "program": "dft", "energy_above_hull_meV_per_atom": 44, "magnetic_order": "antiferromagnetic"}, "notes_on_the_results": {"notes": ["In the calculated order, spins are opposed in all of the Cr2–Cr2 pairs at 2.39 Å and in all of the Cr1–Cr2 pairs at 2.47 Å. An element's sites are numbered as they come in the structure. The real crystal's pattern can be another.", "It isn't an altermagnet, since a translation takes one spin's atoms to the other's, which makes the two spins' bands the same at every k-point. None of the orders that were searched is one."]}}